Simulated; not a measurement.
{"formula": "Sr3Al2As4", "space_group": "C2/c", "property": "point defect", "of": {"defect": "Mg on Al's site"}, "method": {"name": "HSE06 supercell at one k-point, with the atoms held where r²SCAN+rVV10 left them after a search in PBEsol, and corrected for its size", "program": "VASP 6.6.1, with our DFT code for the band gap and the permittivities, and pydefect 0.10.1 for the correction", "known_error": "Only two deep acceptors' levels were checked, which were 0.06 and 0.13 eV deeper than measured; it binds localised holes less deeply than our study in r²SCAN, by up to 2 eV in the widest gaps."}, "notes": ["Charges from +1 to −1 were calculated, in a supercell of 54 atoms whose images lie 10.4 Å apart. There, at one mean-value k-point, away from Γ, VASP relaxed nine defect structures with PBEsol, and then, with r²SCAN+rVV10, the best at each charge that the defect held. A relaxation stops, often at its first step in the second functional, once it is predicted to gain under 4 meV more in the first or 8 meV in the second, and that gain is counted. One that runs out of steps may have up to 50 meV left. The size correction (after Kumagai and Oba) uses a static permittivity of 13.6 to 17.4 by axis.", "Only the nearest neighbours are listed, so longer bonds may be left out.", "A shallow level's depth isn't the hybrid's own, since the model takes its mass and permittivity from the study in r²SCAN.", "The remaining notes are on the crystal's structure and ground state.", "The gap in r²SCAN+rVV10 is typically 20 to 30% too narrow, by our tests."], "caution": "Some of these results are doubtful; see the notes after them.", "structure": {"cell": {"a": 13.5, "b": 10.442, "c": 6.806, "beta": 90.48}, "sites": [["Sr", "4e", 0, 0.0982, 0.25], ["Sr", "8f", 0.1221, 0.3704, 0.5381], ["Al", "8f", 0.205, 0.1234, 0.9189], ["As", "8f", 0.116, 0.3245, 0.0245], ["As", "8f", 0.159, 0.0822, 0.5741]], "relaxed_in": "r²SCAN+rVV10", "starting_structure": "a calculated one from the Materials Project"}, "values": {"host_band_gap_eV": 1.78, "stable_charges": [0, -1], "further_charges_may_be_stable": true, "transition_levels": [{"charges": "0/-1", "above_valence_band_eV": 0.02, "below_conduction_band_eV": 1.76, "kind": "shallow acceptor"}]}, "ground_state": {"method": "r²SCAN+rVV10", "program": "our DFT code", "energy_above_hull_meV_per_atom": 0, "magnetic_order": "none"}, "notes_on_the_results": {"notes": ["VASP then ran HSE06 on two of the defect's structures and on the perfect cell, with the atoms held. Those are the states that were stable in r²SCAN or might become so, and the hybrid hasn't tested any other charge. The valence-band top is the perfect cell's highest level, moved by r²SCAN's step from its k-point to the true top, and the gap of 1.8 eV is HSE06's by our DFT code.", "As the Fermi level rises through the gap, the defect's charge goes from 0 to −1. (0/−1) is shallow: no deeper state of its hole was found, and a hydrogen-like model with a calculated band mass of 0.35 free-electron masses binds it by roughly 0.021 eV. No positive state was found to be stable in the gap (but no starting structure put a second hole into the first one's distortion).", "Counting from the valence-band top, the study from r²SCAN+rVV10's energies, in the same gap, has (0/−1) at 0.02 eV. That study's energy at a charge of 0 isn't plain r²SCAN's, whose self-interaction tends to spread a carrier. The trapped hole's energy is taken from its orbital, as calculated in the same structure without that carrier.", "At a charge of −1, it has 4 As at 2.58 to 2.64 Å and 1 Al at 3.05 Å, where Al had 4 As at 2.46 to 2.53 Å and 1 Al at 3.11 Å.", "In HSE06 some of the charge is in a band at a charge of 0, so that state is left out.", "These further numbers aren't settled. A state at a charge of 0 isn't counted, since some of the charge is in a band. If it is counted, then by HSE06's own states, at 0 and −1, (0/−1) lies 0.10 eV inside the valence band. The energy of so spread a hole depends on the cell. At its one k-point, the perfect crystal's highest filled level lies 0.32 eV below the valence-band top, and the hole gains up to 0.09 eV by exchange with itself."]}, "run_times": {"this_property": ["Our DFT code, r²SCAN single point (18 atoms, 24 k-points): 7 s on 4 vCPUs (AMD EPYC).", "Our DFT code, r²SCAN single point (18 atoms, 90 k-points): 14 s on 16 vCPUs (AMD EPYC).", "Our DFT code, r²SCAN single point with band energies (18 atoms, 24 k-points, bands at 64 k-points): 16 s on 16 vCPUs (AMD EPYC).", "Our DFT code, r²SCAN single point with band energies, 2 runs (18 atoms): 12 s (24 k-points, bands at 5 k-points) and 27 s (50 k-points, bands at 4 k-points) on 4 vCPUs (AMD EPYC).", "Our DFT code, HSE06 single point with band energies (18 atoms, 36 k-points, bands at 1 k-point): 2.2 min on 32 vCPUs (AMD EPYC).", "Our DFT code, r²SCAN DFPT Γ-point phonons, permittivity and Born charges with their ground state (18 atoms, 30 k-points, further k-points of its own for the field's response): 7.4 min on 16 vCPUs (Intel Xeon).", "pydefect, finite-size charge corrections, 12 runs: 2 to 3 s each on 4 vCPUs (AMD EPYC), summing to 29 s.", "Its runs, timed or not, include those on the perfect crystal, and the semilocal search for the defect's structures."]}}